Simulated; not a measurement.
{"formula": "Cs2MnNpO6", "space_group": "I4/mmm", "property": "magnetic ground state among collinear orders", "method": {"name": "r²SCAN+U (U = 1.7 eV on Mn and 1 eV on Np)", "program": "dft", "known_error": "On oxides and halides with a U in our tests, it told rightly whether a magnet has a net moment or is an antiferromagnet in 158 of 184, missed measured ordered moments by 0.3 μB on average, and gave an order to 10 of 11 that really have none."}, "notes": ["The moments are spins alone, and a site's is that within a sphere whose radius is about 0.4 of its atom's shortest bond.", "The values with spin–orbit coupling rest on a further run, with no atom moved and the spins started along c. All the others leave it out.", "In our tests on oxides, the gap in r²SCAN with a U missed measured ones by 0.5 eV on average, and was about as often too wide as too narrow.", "With spin–orbit coupling a gap in r²SCAN+U is usually too narrow, so it needn't be nearer the real one than the gap without."], "caution": "Some of these results are doubtful; see the notes after them.", "values": {"magnetic_order": "antiferromagnetic", "kind_of_order_is_decided_in_this_method": true, "net_moment_μB_per_formula_unit": 0.0, "site_moments_μB": {"Mn": [3.22, -3.22]}, "with_spin_orbit": {"sizes_of_spin_moments_μB": {"Mn": 3.22}}, "without_it_on_the_same_k_points": {"sizes_of_spin_moments_μB": {"Mn": 3.22}}, "list_of_orders": [{"order": "the ground state's order (spins opposed in all of the Mn–Mn pairs at 5.67 Å and half at 6.76 Å)", "energy_meV_per_magnetic_atom": -7.3}, {"order": "spins opposed in half of the Mn–Mn pairs at 5.67 Å and half at 6.76 Å", "energy_meV_per_magnetic_atom": -2.4}, {"order": "spins opposed in none of the Mn–Mn pairs at 5.67 Å and all at 6.76 Å", "energy_meV_per_magnetic_atom": 0.0}, {"order": "parallel spins", "energy_meV_per_magnetic_atom": 0}]}, "structure": {"cell": {"a": 5.669, "c": 10.88}, "sites": [["Cs", "4d", 0, 0.5, 0.25], ["Mn", "2a", 0, 0, 0], ["Np", "2b", 0, 0, 0.5], ["O", "4e", 0, 0, 0.3294], ["O", "8h", 0.2362, 0.2362, 0]], "relaxed_in": "r²SCAN+U (U = 1.7 eV on Mn and 1 eV on Np)", "starting_structure": "a calculated one from the Alexandria database"}, "ground_state": {"method": "r²SCAN+U", "program": "dft", "energy_above_hull_meV_per_atom": 169}, "notes_on_the_results": {"notes": ["By their coarse meshes of k-points, the list's energies can be several meV off.", "Spins are opposed in all of the Mn–Mn pairs at 5.67 Å and in half at 6.76 Å. The spins form alternating (110) layers, 4.0 Å apart.", "This is the lowest state found from four collinear starts. The list's distances and energies, per Mn, are from rougher runs with fewer k-points, on the structure relaxed from parallel spins. With the full k-points, and relaxed only where that promised a gain, this state lies 7.3 meV per Mn below parallel spins. Relaxing this order promised next to no gain, so its structure is the one to which the parallel start relaxed.", "The electrons with a U may settle in several states, and this is the lowest that a search found in this cell."]}}